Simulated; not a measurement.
{"formula": "TlAsO3", "space_group": "P-31c", "property": "effective masses", "method": {"name": "r²SCAN+rVV10 without spin–orbit coupling or phonons, as the bare bands' conductivity masses, averaged over each edge's carriers at 300 K", "program": "The DFT code and BoltzTraP2 26.3.1", "known_error": "In our tests against HSE06 with spin–orbit coupling, r²SCAN's mean masses were 8% off for the electrons of 12 semiconductors and 13% off for the holes of nine, which were mostly too light."}, "notes": ["A carrier's mass is the harmonic mean over directions.", "The distance to the next band is the least at one k-point, among the states within 0.1 eV of the edge.", "Spin–orbit coupling on its heavy atoms can change the masses markedly.", "Coordinates of k are in the reciprocal axes of the conventional cell.", "The remaining notes are on the crystal's structure and ground state.", "The gap in r²SCAN+rVV10 is typically 20 to 30% too narrow, by our tests.", "With spin–orbit coupling a gap in r²SCAN+rVV10 is usually too narrow, so it needn't be nearer the real one than the gap without."], "values": {"electron_mass_mₑ": 0.64, "electron_masses_by_direction_mₑ": {"in the ab plane": 0.5, "along c": 1.4}, "electron_density_of_states_mass_mₑ": 1.1, "effective_density_of_conduction_states_at_300_K_per_cm3": 2.7e+19, "conduction_bottom_at": "near k = (0.33, 0.33, 0.33)", "distance_to_the_next_conduction_band_eV": 0.04, "hole_mass_mₑ": 0.52, "hole_masses_by_direction_mₑ": {"in the ab plane": 0.9, "along c": 0.28}, "hole_density_of_states_mass_mₑ": 0.6, "effective_density_of_valence_states_at_300_K_per_cm3": 1.2e+19, "valence_top_at": "Γ", "distance_to_the_next_valence_band_eV": 1.15}, "structure": {"cell": {"a": 4.878, "c": 15.097}, "sites": [["Tl", "4f", "1/3", "2/3", 0.5728], ["As", "2a", 0, 0, 0.25], ["As", "2c", "1/3", "2/3", 0.25], ["O", "12i", 0.0488, 0.3333, 0.1816]], "relaxed_in": "r²SCAN+rVV10", "starting_structure": "a calculated one from the Alexandria database"}, "ground_state": {"method": "r²SCAN+rVV10", "program": "dft", "energy_above_hull_meV_per_atom": 0, "magnetic_order": "none"}, "run_times": {"this_property": ["r²SCAN+rVV10 single point with band energies, 6 runs (20 atoms, 48 k-points): from 6 s (bands at 25 k-points) to 34 s (bands at 320 k-points) on 16 vCPUs (Intel Xeon), summing to 1.9 min.", "r²SCAN+rVV10 single point with band energies (20 atoms, 48 k-points, bands at 1 k-point): 11 s on 4 vCPUs (Intel Xeon).", "BoltzTraP2, band interpolation and Boltzmann transport (20 atoms, 3 bands, 452 irreducible k-points): 11 s on 4 vCPUs (AMD EPYC).", "Together these used 32 vCPU-minutes."]}}